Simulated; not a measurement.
{"formula": "Ba2Ag3AuSb4", "space_group": "P-4m2", "property": "relaxed structure and formation energy", "method": {"name": "r²SCAN+rVV10", "program": "dft"}, "notes": ["A learned potential took the relaxation's first steps, and DFT finished it. No distortion of lower symmetry was looked for, except any that an order of spins or orbitals brings, so the crystal may be unstable against one.", "The values with spin–orbit coupling rest on a further run, with no atom moved. All the others leave it out.", "The hull is built from a list of measured and predicted phases of these elements, in the same method. Most of those were relaxed by a learned potential and then loosely by DFT, which in a few left the potential's cell as it was.", "In our tests the cohesive energies of 22 transition metals missed by 0.4 eV per atom on average, and a compound carries its elements' errors in proportion.", "The states at the Fermi level are averaged over about 0.1 eV.", "A label such as Ag1 counts that element's sites, in the structure's order.", "The formation energy is relative to bcc Ba, fcc Ag, fcc Au and rhombohedral Sb.", "Our list of phases has no other structure of this formula, so none was compared."], "structure": {"cell": {"a": 4.845, "c": 11.359}, "sites": [["Ba", "2g", 0, 0.5, 0.2411], ["Ag", "1a", 0, 0, 0], ["Ag", "2g", 0, 0.5, 0.6318], ["Au", "1b", 0.5, 0.5, 0], ["Sb", "1c", 0.5, 0.5, 0.5], ["Sb", "1d", 0, 0, 0.5], ["Sb", "2g", 0, 0.5, 0.8713]], "relaxed_in": "r²SCAN+rVV10", "before_relaxation": {"source": "a calculated one from the Alexandria database", "space_group": "P-4m2", "cell": {"a": 4.931, "c": 11.433}, "sites": [["Ba", "2g", 0, 0.5, 0.2406], ["Ag", "1a", 0, 0, 0], ["Ag", "2g", 0, 0.5, 0.6309], ["Au", "1b", 0.5, 0.5, 0], ["Sb", "1c", 0.5, 0.5, 0.5], ["Sb", "1d", 0, 0, 0.5], ["Sb", "2g", 0, 0.5, 0.8724]]}}, "values": {"formation_energy_eV_per_atom": -0.586, "energy_above_hull_meV_per_atom": 24, "cohesive_energy_eV_per_atom": 3.48, "band_gap_eV": 0.0, "states_at_fermi_level_per_eV_per_atom": 0.34, "unenhanced_sommerfeld_coefficient_mJ_per_K2_per_mol_of_atoms": 0.79, "density_g_per_cm3": 7.98, "volume_Å3_per_atom": 26.67, "magnetic_order": "none", "formation_energy_with_spin_orbit_eV_per_atom": -0.587, "band_gap_with_spin_orbit_eV": 0.0, "states_at_fermi_level_with_spin_orbit_per_eV_per_atom": 0.34, "dimensions_of_bonding": 3, "is_polar": false, "nearest_neighbours_Å": {"Ag–Sb": 2.72, "Au–Sb": 2.83, "Ba–Sb": 3.66}, "neighbours": {"Ba": "8 Sb (4 at 3.66 and 4 at 3.81 Å), 6 Ag (2 at 3.66 and 4 at 3.72 Å) and 2 Au at 3.66 Å [1 more Sb at 4.20 Å]", "Ag1": "4 Sb at 2.83 Å, 4 Au at 3.43 Å and 4 Ba at 3.66 Å", "Ag2": "5 Sb (1 at 2.72 and 4 at 2.85 Å) and 4 Ba at 3.72 Å", "Au": "4 Sb at 2.83 Å, 4 Ag at 3.43 Å and 4 Ba at 3.66 Å", "Sb1 and Sb2": "4 Ag at 2.85 Å, 4 Sb at 3.43 Å and 4 Ba at 3.81 Å [distorted cuboctahedron]", "Sb3": "3 Ag (1 at 2.72 and 2 at 2.83 Å), 2 Au at 2.83 Å and 4 Ba at 3.66 Å [1 more Ba at 4.20 Å]"}, "lowest_mixture_of_other_formulas": [{"formula": "BaAg2Sb2", "space_group": "C2/m", "share_of_atoms": 0.5, "formation_energy_eV_per_atom": -0.583, "structure_is_from": "our own calculations"}, {"formula": "BaAuSb", "space_group": "P6_3/mmc", "share_of_atoms": 0.3, "formation_energy_eV_per_atom": -1.061, "structure_is_from": "the Materials Project"}, {"formula": "Ag", "share_of_atoms": 0.1}, {"formula": "Sb", "share_of_atoms": 0.1}], "energy_above_that_mixture_meV_per_atom": 24}, "notes_on_the_results": {"notes": ["No lower state came from starting with parallel spins."], "on_the_method": {"known_error": "On compounds with a large volume per atom in our tests, it missed measured formation enthalpies by 0.06 eV per atom and volumes by 1.7% on average. Its competing phases and elements may have used any of our builds. Put on one zero, their energies agreed within 0.13 meV per atom in nine of ten, but about one magnetic run in fifty ended in another state."}}, "run_times": {"relaxation_and_ground_state": ["The learned potential PET-MAD, first guess at the structure, which DFT may not use (10 atoms): 20 s on 4 vCPUs (AMD EPYC).", "r²SCAN+rVV10 single point, 5 runs (10 atoms): from 16 s (150 k-points, light settings) to 28 s (150 k-points, spin-polarised, light settings) on 4 vCPUs (AMD EPYC), summing to 1.9 min.", "r²SCAN+rVV10 relaxation (10 atoms, 144 k-points, 5 steps): 15 s on 16 vCPUs (AMD EPYC).", "r²SCAN+rVV10 single point with band energies (10 atoms, 192 k-points, bands at 104 k-points): 21 s on 16 vCPUs (AMD EPYC).", "r²SCAN+rVV10 single point with density of states (10 atoms, 72 k-points, 576-point k-mesh for the density of states): 13 s on 16 vCPUs (AMD EPYC).", "r²SCAN+rVV10+SOC single point with density of states (10 atoms, 72 k-points, 576-point k-mesh for the density of states): 38 s on 16 vCPUs (AMD EPYC).", "Together these used 32 vCPU-minutes."]}}